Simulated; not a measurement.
{"subject": "A step of wet etching: the Si–N bond of Si(NHSiH₃)(OH)₂–NHSiH₃, attacked in water by OH⁻ with N(CH₃)₄⁺, with 3 further water molecules", "context": "The cluster is a free molecule that stands for one site of silicon nitride, with no lattice to hold it. The etchant is met in concentrated TMAH. Clusters and etchants are crossed systematically, so this needn't be a workable etch, and one step's rate isn't a film's etch rate.", "cluster_smiles": "O[Si:1](O)(N[SiH3])[NH:2][SiH3]", "etchant_smiles": "[OH-:3].C[N+](C)(C)C", "numbered_atoms": "1 is the centre, 2 leaves it, and 3 or an atom like it attacks. Protons on N, O, S and halogens are free to move, so the names are of the starting forms.", "total_charge": 0, "method": {"search": "A learned potential (OrbMol-v2), with a correction for the solvent that we fitted to DFT, searched at random for the complexes, intermediates and saddles, with protons passing directly or by way of the other molecules. It kept only paths on which the named etchant breaks the named bond, though a water may bind the centre too, and which leave the cluster's other bonds whole. So an attack by another of the molecules, on another bond or on a capping group may be faster. Most of that search ran on a quicker network that we taught to copy the potential, which then refined the lowest. All structures are closed shells, so no path by way of radicals, or of the solid's own electrons and holes, was searched.", "structures_and_vibrations": "B3LYP-D4 in PySCF, in a C-PCM continuum of water with SMD's radii (but at least 2 Å for metals), then converged the lowest candidates, followed each saddle downhill to both its ends by relaxations in short steps, and gave the vibrations, by differences of its forces. Its basis is def2-SVP on H to F, and def2-TZVP on heavier atoms without the main groups' f functions, with diffuse functions on N, chalcogens and halogens. Every structure, vibration and energy here is from DFT or beyond. ", "energies": "Final energies are single points by PySCF, in the def2-TZVPD basis with density fitting, in SMD's continuum of water at 25 °C, with SMD18's radii for Br and I and at least 2 Å for each metal. Elements past Kr have def2's scalar-relativistic core potentials, and there is no other relativity, no spin–orbit coupling and no counterpoise correction. The second continuum is C-PCM, with 1.2 times the van der Waals radii (1.32 Å for H, and at least 2.4 Å for metals) and no surface tensions. The values in a vacuum are on the same structures. There most ions with two or more negative charges don't bind their last electrons, which only the basis holds in. CCSD(T) is a composite estimate of its basis limit in a vacuum, with ωB97M-V's solvation energy added: Hartree–Fock in quadruple zeta, MP2's correlation extrapolated from triple and quadruple zeta (both by PySCF), and Psi4's DLPNO-CCSD(T) less its local MP2 in triple zeta, with its normal cut-offs, but for a tight one on pairs and looser ones on triples. The bases are jun-cc-pV(n+d)Z for H, B to F and Al to Cl, cc-pwCVnZ for the d block, and aug-cc-pwCVnZ less its highest diffuse shell for the heavier p block, with core potentials from Cu on. The d block's outer cores and the heavier p block's d shells are correlated, and other cores are frozen. On 14 small reactions of ours, the local approximation was 0.014 eV (0.6% of their mean size) from canonical CCSD(T) on average, and at most 0.04 eV (3%), and bound every complex a little too weakly.", "charges_and_bond_orders": "Charges, Wiberg's bond orders (both in intrinsic atomic orbitals) and frontier levels are ωB97M-V's in SMD. Atoms are numbered by their lines in that point's own structure, and angles are in degrees.", "free_energies": "A free energy adds to each method's energy the zero-point and thermal terms of a rigid rotor and harmonic oscillator, with Grimme's free-rotor entropy for soft modes, at 1 mol/L. Each state is the lowest arrangement that was found for it, with no symmetry number or entropy of conformers, so values are for one bond. Changes of conformer and of hydrogen bonds, the moves of protons away from an intermediate's centre or within the reactants' and products' complexes, and a metal's uptake of water are all taken to be fast.", "barriers_and_rates": "The barrier is the largest rise in free energy along the path, from the separate reactants, their complex, or any intermediate that is reached before that rise's top. B3LYP-D4, with estimated thermal terms, judges which minima off the path are so reached. But where such a minimum seemed deep enough to raise the barrier, and its way in lay within about 30 kJ/mol of that top, ωB97M-V at 25 °C settles it for all methods. Every method's barrier is along the path that is lowest by ωB97M-V, which needn't be its own lowest. Rates are Eyring's, with no tunnelling or recrossing. The continuum is that of pure water at 25 °C at every temperature, which is a rough stand-in for a hot or concentrated bath, and its own entropy is counted in the energy. Bringing molecules together costs a gas's entropy here, so a barrier from the separate reactants probably grows too fast with temperature, by roughly 15 kJ/mol in 100 K, and these rates give no reliable activation energy."}, "known_errors": "These calculations missed their check against measurements, in every method. On 31 measured rates of molecules in water, ωB97M-V's barriers are 13 kJ/mol (17%) off on average, which is over a hundredfold in rate. It orders 49 of 53 clearly different pairs of molecules' rates rightly, but its differences are about as far off as the measured ones are large. Against 19 etch rates of Si, Ge and their compounds, each taken as one site's barrier, it's 27 kJ/mol (30%) off, and orders only 16 of 21 clear pairs rightly, so it doesn't predict selectivities. Its 22 activation energies are 30 kJ/mol (51%) too low on average. No molecule tested an oxidation, fluoride's attack on Si, or any bond of Si or Ge but Si–O, and nothing tested HfO₂, ZrO₂, a low-k film or any III–V compound but AlN. For Si–N bonds, ωB97M-V's barriers are 38 kJ/mol (40%) too low on average against six etch rates of silicon nitride, and they wrongly make it faster than silica in dilute HF. Water's own path also runs in such a bath, so a barrier above water's doesn't mean that this etchant slows the step. In our own tests, three new searches in place of the one, with an earlier and less thorough way of following them up, moved 102 barriers by 4 kJ/mol (6%) on average, 13 of them by over 10, and by at most 26. Converging and vibrating the structures again in a triple-zeta basis on every atom moved 21 smaller cases' barriers by 1.2 kJ/mol (1.4%) on average, and by at most 4. The forces leave out the grid's response. Adding it, on a finer grid, moved 34 structures' free energies by 0.3 kJ/mol on average (0.4% of a typical barrier), and by at most 3.", "separate_reactants": {"about": "The zero of every level is the cluster alone at 1 mol/L, and the etchant together with its waters at 1 mol/L, each in the continuum. That leaves out the coming together of C₄H₁₂N⁺ and OH⁻ from a dilute bath, whose free energy is +6 kJ/mol by ωB97M-V at 1 mol/L, from three waters round each.", "cluster": {"centre": "Si2", "centre's_charge": 1.86, "centre's_neighbours": [{"atoms": "Si2–N6", "group": "NH(Si), which leaves", "length_ang": 1.708, "bond_order": 0.78, "charge": -1.21, "hydrogen_bonds_accepted": 0}, {"atoms": "Si2–O1", "group": "OH", "length_ang": 1.65, "bond_order": 0.75, "charge": -0.91, "hydrogen_bonds_accepted": 0, "angle_from_the_leaving_atom": 104}, {"atoms": "Si2–O3", "group": "OH", "length_ang": 1.652, "bond_order": 0.73, "charge": -0.91, "hydrogen_bonds_accepted": 0, "angle_from_the_leaving_atom": 115}, {"atoms": "Si2–N4", "group": "NH(Si)", "length_ang": 1.708, "bond_order": 0.77, "charge": -1.21, "hydrogen_bonds_accepted": 0, "angle_from_the_leaving_atom": 110}], "highest_filled_eV": -9.76, "lowest_empty_eV": 0.717}, "etchant_with_its_waters": {"molecules": "C₄H₁₂N⁺ + OH⁻ + 3 H₂O", "highest_filled_eV": -9.823}}, "mechanism": "associative: the centre takes a new group, and the bond breaks afterwards", "lowest_path_found": [{"point": "the reactants' complex", "molecules": "Si₃H₉N₂O₂⁻ + C₄H₁₂N⁺ + 4 H₂O", "free_energy_at_25_C_kJ_per_mol": {"ωB97M-V": -18.7, "PBE0-D3(BJ)": -20.4, "r²SCAN-D4": -21.4, "LC-ωPBE-D3(BJ)": -17.6, "ωB97M-V in C-PCM": -20.1}, "energy_without_thermal_terms_by_ωB97M-V_kJ_per_mol": -85.5, "centre": "Si2", "centre's_charge": 1.79, "centre's_neighbours": [{"atoms": "Si2–N6", "group": "NH(Si), which leaves", "length_ang": 1.735, "bond_order": 0.72, "charge": -1.2, "hydrogen_bonds_accepted": 0}, {"atoms": "Si2–O1", "group": "OH", "length_ang": 1.659, "bond_order": 0.73, "charge": -0.94, "hydrogen_bonds_accepted": 0, "angle_from_the_leaving_atom": 104}, {"atoms": "Si2–O3", "group": "O", "length_ang": 1.602, "bond_order": 0.91, "charge": -1.03, "hydrogen_bonds_accepted": 3, "angle_from_the_leaving_atom": 115}, {"atoms": "Si2–N4", "group": "NH(Si)", "length_ang": 1.74, "bond_order": 0.7, "charge": -1.2, "hydrogen_bonds_accepted": 0, "angle_from_the_leaving_atom": 105}]}, {"point": "saddle 1", "what": "Between the two ends of its descents, Si2–O16 forms.", "unstable_mode_per_cm": "126i", "that_mode_mostly_changes": ["Si2–O16"], "free_energy_at_25_C_kJ_per_mol": {"ωB97M-V": 35.1, "PBE0-D3(BJ)": 40.2, "r²SCAN-D4": 35.0, "LC-ωPBE-D3(BJ)": 40.4, "ωB97M-V in C-PCM": 29.3}, "energy_without_thermal_terms_by_ωB97M-V_kJ_per_mol": -36.1, "centre": "Si2", "centre's_charge": 1.81, "centre's_neighbours": [{"atoms": "Si2–N6", "group": "NH(Si), which leaves", "length_ang": 1.717, "bond_order": 0.75, "charge": -1.19, "hydrogen_bonds_accepted": 0}, {"atoms": "Si2–O1", "group": "OH", "length_ang": 1.664, "bond_order": 0.72, "charge": -0.92, "hydrogen_bonds_accepted": 0, "angle_from_the_leaving_atom": 116}, {"atoms": "Si2–O3", "group": "OH", "length_ang": 1.679, "bond_order": 0.67, "charge": -0.92, "hydrogen_bonds_accepted": 0, "angle_from_the_leaving_atom": 100}, {"atoms": "Si2–N4", "group": "NH(Si)", "length_ang": 1.719, "bond_order": 0.75, "charge": -1.19, "hydrogen_bonds_accepted": 0, "angle_from_the_leaving_atom": 117}, {"atoms": "Si2–O16", "group": "OH", "length_ang": 2.571, "bond_order": 0.14, "charge": -0.92, "hydrogen_bonds_accepted": 2, "angle_from_the_leaving_atom": 80}]}, {"point": "intermediate 1", "what": "an adduct", "molecules": "Si₃H₁₁N₂O₃⁻ + C₄H₁₂N⁺ + 3 H₂O", "free_energy_at_25_C_kJ_per_mol": {"ωB97M-V": 8.0, "PBE0-D3(BJ)": 13.4, "r²SCAN-D4": 11.2, "LC-ωPBE-D3(BJ)": 12.1, "ωB97M-V in C-PCM": 0.0}, "energy_without_thermal_terms_by_ωB97M-V_kJ_per_mol": -81.7, "centre": "Si2", "centre's_charge": 1.76, "centre's_neighbours": [{"atoms": "Si2–N6", "group": "NH(Si), which leaves", "length_ang": 1.767, "bond_order": 0.68, "charge": -1.16, "hydrogen_bonds_accepted": 1}, {"atoms": "Si2–O1", "group": "OH", "length_ang": 1.723, "bond_order": 0.64, "charge": -0.88, "hydrogen_bonds_accepted": 1, "angle_from_the_leaving_atom": 118}, {"atoms": "Si2–O3", "group": "OH", "length_ang": 1.783, "bond_order": 0.52, "charge": -0.91, "hydrogen_bonds_accepted": 0, "angle_from_the_leaving_atom": 89}, {"atoms": "Si2–N4", "group": "NH(Si)", "length_ang": 1.75, "bond_order": 0.73, "charge": -1.17, "hydrogen_bonds_accepted": 0, "angle_from_the_leaving_atom": 122}, {"atoms": "Si2–O16", "group": "OH", "length_ang": 1.799, "bond_order": 0.54, "charge": -0.91, "hydrogen_bonds_accepted": 1, "angle_from_the_leaving_atom": 89}]}, {"point": "saddle 2", "what": "Between the two ends of its descents, H40 moves from O14 to N6.", "unstable_mode_per_cm": "942i", "that_mode_mostly_changes": ["O14–H40", "N6–H40"], "free_energy_at_25_C_kJ_per_mol": {"ωB97M-V": 39.7, "PBE0-D3(BJ)": 39.4, "r²SCAN-D4": 32.6, "LC-ωPBE-D3(BJ)": 40.6, "ωB97M-V in C-PCM": 38.8}, "energy_without_thermal_terms_by_ωB97M-V_kJ_per_mol": -36.0, "centre": "Si2", "centre's_charge": 1.78, "centre's_neighbours": [{"atoms": "Si2–N6", "group": "NH₂(Si), which leaves", "length_ang": 1.939, "bond_order": 0.48, "charge": -1.03, "hydrogen_bonds_accepted": 0}, {"atoms": "Si2–O1", "group": "OH", "length_ang": 1.768, "bond_order": 0.57, "charge": -0.93, "hydrogen_bonds_accepted": 0, "angle_from_the_leaving_atom": 178}, {"atoms": "Si2–O3", "group": "OH", "length_ang": 1.699, "bond_order": 0.67, "charge": -0.91, "hydrogen_bonds_accepted": 0, "angle_from_the_leaving_atom": 88}, {"atoms": "Si2–N4", "group": "NH(Si)", "length_ang": 1.743, "bond_order": 0.73, "charge": -1.18, "hydrogen_bonds_accepted": 0, "angle_from_the_leaving_atom": 91}, {"atoms": "Si2–O8", "group": "OH", "length_ang": 1.705, "bond_order": 0.65, "charge": -0.88, "hydrogen_bonds_accepted": 1, "angle_from_the_leaving_atom": 86}], "other_changing_bonds": [{"atoms": "N6–H40", "length_ang": 1.24, "bond_order": 0.49}, {"atoms": "O14–H40", "length_ang": 1.285, "bond_order": 0.37}], "other_imaginary_modes_counted_as_real_per_cm": ["2i"]}, {"point": "intermediate 2", "what": "an adduct", "molecules": "Si₃H₁₂N₂O₃ + C₄H₁₂N⁺ + OH⁻ + 2 H₂O", "free_energy_at_25_C_kJ_per_mol": {"ωB97M-V": 31.8, "PBE0-D3(BJ)": 35.1, "r²SCAN-D4": 28.8, "LC-ωPBE-D3(BJ)": 35.2, "ωB97M-V in C-PCM": 37.0}, "energy_without_thermal_terms_by_ωB97M-V_kJ_per_mol": -52.7, "centre": "Si2", "centre's_charge": 1.8, "centre's_neighbours": [{"atoms": "Si2–N6", "group": "NH₂(Si), which leaves", "length_ang": 2.151, "bond_order": 0.32, "charge": -0.94, "hydrogen_bonds_accepted": 0}, {"atoms": "Si2–O1", "group": "OH", "length_ang": 1.734, "bond_order": 0.59, "charge": -0.94, "hydrogen_bonds_accepted": 0, "angle_from_the_leaving_atom": 174}, {"atoms": "Si2–O3", "group": "OH", "length_ang": 1.649, "bond_order": 0.77, "charge": -0.96, "hydrogen_bonds_accepted": 0, "angle_from_the_leaving_atom": 88}, {"atoms": "Si2–N4", "group": "NH(Si)", "length_ang": 1.748, "bond_order": 0.71, "charge": -1.18, "hydrogen_bonds_accepted": 1, "angle_from_the_leaving_atom": 86}, {"atoms": "Si2–O15", "group": "OH", "length_ang": 1.682, "bond_order": 0.68, "charge": -0.91, "hydrogen_bonds_accepted": 0, "angle_from_the_leaving_atom": 81}]}, {"point": "saddle 3", "what": "Between the two ends of its descents, Si2–N6 breaks and H18 moves from O3 to O8.", "unstable_mode_per_cm": "103i", "that_mode_mostly_changes": ["Si2–N6"], "free_energy_at_25_C_kJ_per_mol": {"ωB97M-V": 28.8, "PBE0-D3(BJ)": 32.7, "r²SCAN-D4": 25.9, "LC-ωPBE-D3(BJ)": 33.1, "ωB97M-V in C-PCM": 35.9}, "energy_without_thermal_terms_by_ωB97M-V_kJ_per_mol": -51.7, "note": "By ωB97M-V, with the thermal terms, it lies under a neighbouring minimum, and so is no barrier from that side.", "centre": "Si2", "centre's_charge": 1.82, "centre's_neighbours": [{"atoms": "Si2–N6", "group": "NH₂(Si), which leaves", "length_ang": 2.361, "bond_order": 0.22, "charge": -0.95, "hydrogen_bonds_accepted": 0}, {"atoms": "Si2–O1", "group": "OH", "length_ang": 1.71, "bond_order": 0.63, "charge": -0.93, "hydrogen_bonds_accepted": 0, "angle_from_the_leaving_atom": 174}, {"atoms": "Si2–O3", "group": "OH", "length_ang": 1.634, "bond_order": 0.8, "charge": -0.96, "hydrogen_bonds_accepted": 0, "angle_from_the_leaving_atom": 85}, {"atoms": "Si2–N4", "group": "NH(Si)", "length_ang": 1.74, "bond_order": 0.72, "charge": -1.18, "hydrogen_bonds_accepted": 1, "angle_from_the_leaving_atom": 84}, {"atoms": "Si2–O15", "group": "OH", "length_ang": 1.672, "bond_order": 0.69, "charge": -0.91, "hydrogen_bonds_accepted": 0, "angle_from_the_leaving_atom": 79}], "other_changing_bonds": [{"atoms": "O3–H18", "length_ang": 1.032, "bond_order": 0.64}, {"atoms": "O8–H18", "length_ang": 1.526, "bond_order": 0.21}]}, {"point": "the products' complex", "molecules": "Si₂H₆NO₃⁻ + C₄H₁₂N⁺ + SiH₅N + 3 H₂O", "free_energy_at_25_C_kJ_per_mol": {"ωB97M-V": -37.6, "PBE0-D3(BJ)": -38.2, "r²SCAN-D4": -43.3, "LC-ωPBE-D3(BJ)": -32.8, "ωB97M-V in C-PCM": -39.7}, "energy_without_thermal_terms_by_ωB97M-V_kJ_per_mol": -111.2, "centre": "Si2", "centre's_charge": 1.82, "centre's_neighbours": [{"atoms": "Si2–N6", "group": "NH₂(Si), which leaves", "length_ang": 3.614, "bond_order": 0, "charge": -1.01, "hydrogen_bonds_accepted": 1}, {"atoms": "Si2–O1", "group": "O", "length_ang": 1.593, "bond_order": 0.94, "charge": -1.08, "hydrogen_bonds_accepted": 2}, {"atoms": "Si2–O3", "group": "OH", "length_ang": 1.664, "bond_order": 0.71, "charge": -0.95, "hydrogen_bonds_accepted": 0}, {"atoms": "Si2–N4", "group": "NH(Si)", "length_ang": 1.74, "bond_order": 0.7, "charge": -1.2, "hydrogen_bonds_accepted": 0}, {"atoms": "Si2–O16", "group": "OH", "length_ang": 1.66, "bond_order": 0.71, "charge": -0.95, "hydrogen_bonds_accepted": 0}], "imaginary_modes_counted_as_real_per_cm": ["20i"]}], "barrier": {"at_25_C_kJ_per_mol": {"ωB97M-V": 58.5, "PBE0-D3(BJ)": 60.6, "r²SCAN-D4": 56.4, "LC-ωPBE-D3(BJ)": 58.2, "ωB97M-V in C-PCM": 58.9}, "range_over_the_methods_kJ_per_mol": 4.2, "that_range_as_percent_of_ωB97M-V's_barrier": 7, "by_ωB97M-V_it_runs": "from the reactants' complex to saddle 2", "its_parts_by_ωB97M-V_kJ_per_mol": {"energy_in_a_vacuum": 34.2, "the_continuum": 15.3, "zero_point_energy": -1.1, "thermal_enthalpy": -7.6, "minus_T_times_entropy": 17.7}, "the_same_rise_by_the_structures'_B3LYP-D4_kJ_per_mol": 80.5}, "rates": [{"celsius": 25, "barrier_by_ωB97M-V_kJ_per_mol": 58.5, "log10_of_the_rate_per_second_with_1_mol_per_L_of_etchant_with_its_parts_together": {"ωB97M-V": 2.6, "PBE0-D3(BJ)": 2.2, "r²SCAN-D4": 2.9, "LC-ωPBE-D3(BJ)": 2.6, "ωB97M-V in C-PCM": 2.5}}, {"celsius": 80, "barrier_by_ωB97M-V_kJ_per_mol": 60.9, "log10_of_the_rate_per_second_with_1_mol_per_L_of_etchant_with_its_parts_together": {"ωB97M-V": 3.9, "PBE0-D3(BJ)": 3.7, "r²SCAN-D4": 4.3, "LC-ωPBE-D3(BJ)": 3.9, "ωB97M-V in C-PCM": 3.8}}], "net_reaction": {"about": "That bond's reaction with the neutral reagent, between separate molecules in the continuum with no explicit water, each at 1 mol/L but for water, which is pure. Against eight measured equilibria, ωB97M-V's net reactions are 28 kJ/mol (109%) too favourable for the four in which HF replaces a borate's OH, and 6 (47%) off on average for the rest.", "smiles": "O + O[Si](O)(N[SiH3])N[SiH3] >> N[SiH3] + O[Si](O)(O)N[SiH3]", "free_energy_at_25_C_kJ_per_mol": {"ωB97M-V": -35.9, "PBE0-D3(BJ)": -32.6, "r²SCAN-D4": -39.0, "LC-ωPBE-D3(BJ)": -30.7, "CCSD(T)": -35.3, "ωB97M-V in C-PCM": -40.0}, "energy_without_thermal_terms_by_ωB97M-V_kJ_per_mol": -22.2}, "starts_in_the_search": 8833, "series": ["Si(OH)–NHSiH₃, with OH or NHSiH₃ on the centre, in which what changes is the number of NHSiH₃ groups on the centre", "Si(NHSiH₃)(OH)₂–NHSiH₃ with each etchant"], "structures_ang": {"the separate cluster": ["O 1.106 1.674 -1.715", "Si 0.167 0.816 -0.665", "O -0.962 1.800 0.033", "N 0.983 0.200 0.704", "Si 0.586 0.372 2.384", "N -0.464 -0.460 -1.607", "Si -0.858 -2.058 -1.063", "H 1.444 2.533 -1.421", "H -1.684 2.144 -0.513", "H 1.817 -0.357 0.514", "H -0.804 -0.066 2.664", "H 0.715 1.774 2.861", "H 1.528 -0.479 3.150", "H -0.614 -0.278 -2.601", "H -1.700 -2.701 -2.101", "H 0.344 -2.906 -0.843", "H -1.604 -2.008 0.219"], "the reactants' complex": ["O -1.789 0.339 1.452", "Si -1.331 -1.079 0.722", "O 0.136 -1.550 1.158", "N -1.393 -0.927 -1.010", "Si -2.570 -0.182 -2.022", "N -2.607 -2.188 1.115", "Si -3.267 -3.412 0.099", "O 1.647 -0.351 2.898", "C 0.219 2.674 -0.754", "N 1.578 2.163 -1.128", "C 2.134 1.353 0.005", "C 2.487 3.319 -1.413", "C 1.468 1.301 -2.349", "O 1.859 -2.236 -0.740", "O 0.087 1.861 2.800", "O 0.311 -3.943 2.301", "H 2.066 -1.419 -1.216", "H 1.054 -0.840 2.236", "H -0.550 -1.255 -1.482", "H -3.786 0.079 -1.214", "H -2.930 -1.049 -3.176", "H -2.112 1.115 -2.594", "H -2.932 -2.193 2.082", "H -2.218 -4.246 -0.547", "H -4.108 -2.868 -1.003", "H -4.124 -4.297 0.931", "H 1.591 -0.862 3.719", "H -0.427 1.816 -0.538", "H -0.179 3.252 -1.596", "H 0.319 3.307 0.135", "H 1.448 0.524 0.210", "H 2.221 1.999 0.885", "H 3.118 0.971 -0.291", "H 2.554 3.940 -0.512", "H 2.067 3.896 -2.245", "H 3.475 2.926 -1.681", "H 1.048 1.903 -3.164", "H 2.470 0.942 -2.613", "H 0.810 0.457 -2.118", "H 1.209 -1.955 -0.029", "H 0.712 1.103 2.945", "H -0.588 -4.298 2.337", "H -0.289 2.049 3.673", "H 0.210 -3.046 1.863", "H -1.098 0.904 1.869"], "saddle 1": ["O -1.651 2.954 1.912", "Si -1.199 1.415 1.465", "O -1.376 0.601 2.923", "N -2.301 0.587 0.438", "Si -3.395 -0.674 0.868", "N 0.476 1.166 1.187", "Si 1.689 0.812 2.359", "O 0.232 1.342 -2.493", "C -0.577 -2.073 -1.530", "N 0.641 -2.542 -0.792", "C 1.773 -1.589 -1.036", "C 1.025 -3.908 -1.274", "C 0.342 -2.594 0.676", "O 2.641 2.275 -1.411", "O 1.146 4.304 -0.145", "O -0.882 2.793 -0.682", "H -1.538 3.541 1.145", "H -2.007 0.967 3.558", "H -2.334 0.915 -0.525", "H -4.352 -0.270 1.934", "H -4.174 -1.024 -0.348", "H -2.714 -1.903 1.350", "H 0.826 1.467 0.280", "H 1.561 -0.554 2.930", "H 3.008 0.908 1.684", "H 1.684 1.758 3.508", "H 0.071 1.768 -3.347", "H -0.339 -2.025 -2.599", "H -0.850 -1.082 -1.152", "H -1.388 -2.788 -1.349", "H 2.650 -1.944 -0.481", "H 1.472 -0.598 -0.683", "H 1.982 -1.564 -2.111", "H 0.189 -4.592 -1.083", "H 1.235 -3.851 -2.349", "H 1.917 -4.233 -0.726", "H 1.242 -2.932 1.202", "H -0.485 -3.293 0.839", "H 0.063 -1.588 1.006", "H 1.864 1.872 -1.863", "H 2.238 3.026 -0.919", "H 0.302 3.760 -0.344", "H 1.242 4.271 0.818", "H -0.261 1.925 -1.803", "H -1.688 3.196 -1.035"], "intermediate 1": ["O -1.583 2.936 -0.452", "Si -0.989 1.363 -0.080", "O -1.717 1.510 1.541", "N -2.009 -0.028 -0.372", "Si -3.246 -0.620 0.664", "N 0.607 1.225 0.666", "Si 0.811 0.901 2.352", "O 1.657 3.937 0.530", "C 1.680 -1.823 -1.265", "N 0.967 -2.980 -0.634", "C -0.156 -3.420 -1.523", "C 0.415 -2.559 0.695", "C 1.925 -4.116 -0.440", "O -0.868 5.085 1.046", "O 1.504 3.291 -2.256", "O -0.210 1.234 -1.697", "H -1.307 3.232 -1.331", "H -1.953 2.411 1.797", "H -1.859 -0.552 -1.231", "H -3.870 -1.779 -0.044", "H -2.776 -1.145 1.975", "H -4.346 0.342 0.939", "H 1.353 0.879 0.064", "H 0.064 -0.263 2.892", "H 2.259 0.577 2.533", "H 0.535 2.074 3.218", "H 1.321 3.011 0.611", "H 0.965 -1.004 -1.404", "H 2.086 -2.149 -2.229", "H 2.490 -1.509 -0.596", "H 0.263 -3.721 -2.491", "H -0.848 -2.581 -1.651", "H -0.667 -4.266 -1.047", "H 1.251 -2.255 1.336", "H -0.270 -1.720 0.534", "H -0.115 -3.411 1.137", "H 1.388 -4.949 0.027", "H 2.741 -3.775 0.209", "H 2.316 -4.413 -1.421", "H -1.212 4.297 0.550", "H -1.143 4.943 1.964", "H 0.889 2.529 -2.101", "H 1.631 3.657 -1.356", "H 0.868 4.474 0.761", "H -0.842 1.129 -2.421"], "saddle 2": ["O -0.224 -2.297 -1.997", "Si -0.431 -0.545 -2.114", "O -0.952 -0.593 -3.730", "N 1.258 -0.366 -1.719", "Si 2.460 -1.599 -1.720", "N -0.646 1.381 -2.181", "Si -0.127 2.242 -3.626", "O -1.664 -0.525 -0.937", "C 0.113 -2.274 1.905", "N 0.439 -0.970 2.569", "C 1.715 -0.429 2.000", "C 0.600 -1.187 4.043", "C -0.671 0.008 2.323", "O 0.410 2.513 -0.187", "O -1.673 3.242 1.193", "O -3.409 1.323 0.154", "H -0.966 -2.832 -2.309", "H -0.881 -1.470 -4.132", "H 1.615 0.573 -1.563", "H 3.766 -0.912 -1.505", "H 2.327 -2.603 -0.633", "H 2.567 -2.342 -3.004", "H -1.640 1.581 -2.026", "H -1.142 2.191 -4.705", "H 1.156 1.686 -4.109", "H 0.089 3.673 -3.282", "H -1.804 -1.392 -0.533", "H 0.929 -2.979 2.102", "H 0.011 -2.102 0.828", "H -0.828 -2.651 2.323", "H 1.938 0.527 2.489", "H 1.576 -0.286 0.922", "H 2.516 -1.153 2.189", "H -0.340 -1.587 4.441", "H 1.418 -1.900 4.203", "H 0.835 -0.224 4.513", "H -0.412 0.957 2.806", "H -1.594 -0.401 2.751", "H -0.781 0.142 1.242", "H -0.111 1.901 -1.190", "H 0.888 1.853 0.334", "H -1.881 4.147 0.918", "H -0.838 2.986 0.667", "H -2.786 0.670 -0.239", "H -2.827 2.024 0.527"], "intermediate 2": ["O -3.923 0.179 -2.244", "Si -2.643 0.656 -1.176", "O -3.266 -0.049 0.178", "N -1.402 -0.178 -2.080", "Si -1.673 -0.924 -3.619", "N -1.046 1.437 0.035", "Si -0.211 2.883 -0.581", "O -1.752 -0.973 2.072", "C 4.218 -0.127 0.968", "N 2.821 -0.667 0.905", "C 2.834 -2.128 1.245", "C 1.958 0.065 1.889", "C 2.277 -0.483 -0.480", "O -1.619 1.448 3.006", "O -2.910 2.297 -1.432", "O -0.864 -2.406 0.006", "H -4.372 -0.633 -1.974", "H -2.667 -0.379 0.935", "H -0.420 0.006 -1.883", "H -2.182 -0.008 -4.673", "H -0.347 -1.425 -4.077", "H -2.588 -2.090 -3.544", "H -0.389 0.673 0.217", "H -0.018 2.761 -2.041", "H -0.995 4.082 -0.225", "H 1.125 2.974 0.062", "H -2.293 -1.544 2.636", "H 4.834 -0.668 0.241", "H 4.603 -0.276 1.983", "H 4.188 0.942 0.723", "H 3.230 -2.245 2.261", "H 3.475 -2.647 0.522", "H 1.808 -2.506 1.187", "H 1.945 1.126 1.618", "H 2.383 -0.070 2.890", "H 0.946 -0.353 1.845", "H 2.288 0.587 -0.717", "H 1.254 -0.872 -0.506", "H 2.915 -1.035 -1.181", "H -1.441 1.639 0.967", "H -1.691 0.474 2.709", "H -3.649 2.462 -2.034", "H -2.513 1.694 3.283", "H -1.172 -1.898 0.817", "H -1.052 -1.798 -0.733"], "saddle 3": ["O -3.988 0.046 -2.446", "Si -2.769 0.570 -1.367", "O -3.377 -0.015 0.033", "N -1.440 -0.261 -2.121", "Si -1.557 -1.087 -3.641", "N -1.075 1.488 -0.003", "Si -0.211 2.878 -0.654", "O -1.955 -0.866 1.980", "C 4.129 -0.060 1.207", "N 2.748 -0.611 1.013", "C 2.759 -2.090 1.263", "C 1.808 0.048 1.977", "C 2.299 -0.346 -0.393", "O -1.491 1.376 3.235", "O -2.952 2.203 -1.678", "O -0.901 -2.366 0.050", "H -4.452 -0.757 -2.171", "H -2.791 -0.323 0.824", "H -0.489 -0.002 -1.869", "H -2.011 -0.233 -4.770", "H -0.188 -1.569 -3.965", "H -2.455 -2.266 -3.571", "H -0.460 0.713 0.253", "H 0.103 2.633 -2.080", "H -1.046 4.085 -0.489", "H 1.073 3.088 0.066", "H -2.530 -1.419 2.528", "H 4.801 -0.546 0.490", "H 4.447 -0.271 2.234", "H 4.098 1.022 1.030", "H 3.080 -2.265 2.297", "H 3.460 -2.556 0.560", "H 1.745 -2.475 1.105", "H 1.785 1.123 1.762", "H 2.172 -0.131 2.995", "H 0.812 -0.388 1.848", "H 2.327 0.736 -0.567", "H 1.280 -0.729 -0.513", "H 2.985 -0.859 -1.078", "H -1.570 1.727 0.862", "H -0.534 1.514 3.190", "H -3.671 2.382 -2.302", "H -1.649 0.485 2.772", "H -1.271 -1.836 0.821", "H -1.078 -1.793 -0.720"], "the products' complex": ["O -0.726 0.965 1.336", "Si -0.057 -0.126 2.285", "O -1.144 -0.961 3.228", "N 0.858 -1.258 1.332", "Si 1.657 -2.710 1.789", "N 2.969 1.833 2.042", "Si 3.898 0.734 1.065", "O -3.255 0.906 0.818", "C -1.552 1.266 -2.542", "N -0.862 -0.064 -2.587", "C -1.016 -0.661 -3.953", "C -1.474 -0.980 -1.568", "C 0.595 0.122 -2.286", "O 0.646 2.979 0.383", "O -3.319 -1.686 1.645", "O 0.942 0.496 3.455", "H -2.259 0.966 1.033", "H -1.924 -1.308 2.738", "H 0.839 -1.074 0.331", "H 2.799 -2.975 0.875", "H 0.786 -3.921 1.748", "H 2.159 -2.589 3.181", "H 3.491 2.405 2.709", "H 5.204 1.304 0.629", "H 4.195 -0.502 1.830", "H 3.101 0.406 -0.138", "H 2.320 2.432 1.517", "H -2.615 1.114 -2.761", "H -1.095 1.921 -3.294", "H -1.426 1.689 -1.539", "H -0.568 0.021 -4.685", "H -0.501 -1.630 -3.969", "H -2.085 -0.793 -4.157", "H -0.959 -1.946 -1.618", "H -1.347 -0.528 -0.579", "H -2.537 -1.099 -1.804", "H 1.084 -0.859 -2.304", "H 1.027 0.780 -3.048", "H 0.690 0.575 -1.293", "H 0.123 2.185 0.728", "H 0.875 2.749 -0.529", "H -3.433 -0.752 1.326", "H -4.133 -1.892 2.129", "H -3.690 1.499 1.448", "H 1.721 0.967 3.053"]}, "run_times": ["search by a learned potential (OrbMol-v2) plus a model of solvation (45 atoms): 1,222 s on 32 vCPUs (AMD EPYC).", "convergence of saddles, with the descents to their ends, by B3LYP-D4 in C-PCM water, in PySCF, 4 runs (45 atoms): 2,377 to 4,481 s each on 16 vCPUs (AMD EPYC, Intel Xeon).", "relaxation of the lowest candidates by B3LYP-D4 in C-PCM water, in PySCF, 4 runs (45 atoms): 1,308 to 1,878 s each on 16 vCPUs (AMD EPYC, Intel Xeon).", "vibrations by B3LYP-D4 in C-PCM water, in PySCF, 16 runs (45 atoms): 1,161 to 2,457 s each on 32 vCPUs (AMD EPYC, Intel Xeon).", "def2-TZVPD single points in PySCF, in four functionals in SMD water, and in ωB97M-V also in C-PCM and a vacuum, 9 runs (45 atoms): 811 to 1,594 s each on 16 vCPUs (AMD EPYC, Intel Xeon).", "search by a learned potential (OrbMol-v2) plus a model of solvation, 3 runs (13 to 28 atoms): 157 to 2,044 s each on 16 vCPUs (AMD EPYC, Intel Xeon).", "relaxation of the lowest candidates by B3LYP-D4 in C-PCM water, in PySCF, 2 runs (17 to 28 atoms): 159 to 419 s each on 8 vCPUs (AMD EPYC, Intel Xeon).", "vibrations by B3LYP-D4 in C-PCM water, in PySCF, 2 runs (17 to 28 atoms): 153 to 659 s each on 16 vCPUs (AMD EPYC).", "search by a learned potential (OrbMol-v2) plus a model of solvation, 2 runs (3 to 7 atoms): 10 to 22 s each on 4 vCPUs (AMD EPYC).", "relaxation of the lowest candidates by B3LYP-D4 in C-PCM water, in PySCF, 3 runs (3 to 13 atoms): 17 to 172 s each on 4 vCPUs (AMD EPYC).", "vibrations by B3LYP-D4 in C-PCM water, in PySCF, 3 runs (3 to 13 atoms): 7 to 272 s each on 4 vCPUs (AMD EPYC).", "def2-TZVPD single points in PySCF, in four functionals in SMD water, and in ωB97M-V also in C-PCM and a vacuum, 5 runs (3 to 28 atoms): 18 to 758 s each on 4 vCPUs (AMD EPYC)."]}